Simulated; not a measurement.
{"formula": "Tb7MnI12", "space_group": "R-3", "property": "refractive index and optical absorption", "method": {"name": "r²SCAN+rVV10 by independent particles, moved to HSE06's gap, without excitons, local fields, phonons or spin–orbit coupling", "program": "our DFT code", "known_error": "We have no test on magnets or with 4f electrons held in the core, and in our tests on 54 other crystals with direct gaps over 1.2 eV, it missed the refractive index measured below the gap by 3% on average."}, "notes": ["The shift exceeds the gap that it corrects, so the strength of the absorption near the edge is uncertain. Where that absorption is strong, the index is uncertain too, even at long wavelengths. In a magnet one shift for all transitions is crude, and those within an ion's own shell, which colour many such crystals, are missing. If p, d or f levels of I form a band edge, spin–orbit coupling mixes them, which can brighten a weak or forbidden transition, though not one that parity forbids. The 4f electrons of Tb are held in the core, so every transition from or to them is missing, and the real crystal can absorb light below these onsets.", "Spin–orbit coupling, which is left out, may change the gap and this spectrum.", "HSE06 can hold up moments and open a false gap in a compound that is really a metal, as many with one d electron or a mixed valence are.", "The onsets share the error of HSE06's gap. In our tests on 44 magnetic insulators of 3d metals, HSE06 missed the measured gap, mostly an edge of absorption, by 0.7 eV on average, and was usually too wide.", "The remaining notes are on the crystal's structure and ground state.", "Tb is calculated as trivalent, with its 4f electrons held in the core, so their moment and levels are left out. Its PAW file is pslibrary's, regenerated with an added f projector that was set by agreement with VASP.", "Without a U, the gap in r²SCAN+rVV10 of a compound with moments on an open d shell can be several times too narrow.", "r²SCAN+rVV10 can choose the wrong magnetic order, or give one to a crystal that really has none."], "caution": "Some of these results are doubtful; see the notes after them.", "values": {"refractive_index_at_long_wavelengths": 2.73, "electronic_permittivity": 7.45, "refractive_index_at_589_nm": 2.42, "refractive_index_at_589_nm_by_polarisation": {"across c": 2.35, "along c": 2.55}, "birefringence_at_long_wavelengths": 0.198, "birefringence_at_589_nm": 0.194, "abbe_number": null, "onset_of_direct_absorption_at_1_per_μm_eV": 0.78, "onset_above_band_gap_eV": 0.08, "onset_of_direct_absorption_at_10_per_μm_eV": 1.17, "direct_absorption_at_589_nm_per_μm": 7.7, "efficiency_of_an_ideal_solar_cell_0.5_μm_thick_by_direct_absorption_percent": 21.9}, "structure": {"cell": {"a": 15.415, "c": 10.676}, "sites": [["Tb", "3a", 0, 0, 0], ["Tb", "18f", 0.0445, 0.1609, 0.3579], ["Mn", "3b", 0, 0, 0.5], ["I", "18f", 0.016, 0.5874, 0.1601], ["I", "18f", 0.0508, 0.1823, 0.8401]], "relaxed_in": "r²SCAN+rVV10", "starting_structure": "a calculated one from the Materials Project"}, "ground_state": {"method": "r²SCAN+rVV10", "program": "our DFT code", "energy_above_hull_meV_per_atom": 3, "magnetic_order_without_4f_moments": "antiferromagnetic"}, "notes_on_the_results": {"notes": ["Every transition is moved up by 0.39 eV, which makes the least direct gap 0.72 eV, as in HSE06. That is also its band gap, to within 0.02 eV.", "The transition across r²SCAN+rVV10's least direct gap is forbidden or nearly so: its Kane energy 2|p|²/m is under 0.01 eV. The first transition at that point whose mean Kane energy is 1 eV or more lies 2.45 eV higher.", "The polarisations' onsets lie close together: their spread, from where one reaches 1 per μm to where all do, is 0.07 eV.", "Up to 8 eV, the mean ε₂, smoothed by 0.1 eV, has peaks of 4.0 at 1.3 eV, 3.8 at 1.8 eV, 4.4 at 3.4 eV and 5.1 at 4.1 eV.", "Light of 589 nm lies above the direct gap, so the index there is the real part of a complex one, which we haven't tested and which can change fast with the wavelength. The mean index rises by 0.5827 from 656 to 486 nm, for an Abbe number of 2.4, which doesn't count, since the crystal absorbs at or near those wavelengths.", "Sunlight (AM1.5G) offers 60.4 mA/cm² above the band gap of 0.70 eV, of which a film 500 nm thick on a mirror, with no reflection at its front, absorbs 55.7. With only the radiative loss of a perfect absorber with that gap, a film's efficiency would be 21.9%. That is as uncertain as the absorption near the edge.", "Spin–orbit coupling, which is left out, may take much of so narrow a gap or invert it, which would make this spectrum's edge false."]}, "run_times": {"this_property": ["Our DFT code, HSE06 single point with band energies, 2 runs (40 atoms, 4 k-points, bands at 1 k-point, spin-polarised): 16 to 18 min each on 32 vCPUs.", "Our DFT code, PBEsol+U single point, 2 runs (40 atoms, 4 k-points, spin-polarised): 67 to 92 s each on 4 vCPUs (AMD EPYC).", "Our DFT code, PBEsol+U search for the lowest filling of the orbitals (40 atoms, 4 k-points, spin-polarised, light settings): 51 s on 4 vCPUs (AMD EPYC).", "Our DFT code, r²SCAN+rVV10 single point with independent-particle optics (40 atoms, 32 k-points, 622 bands, k·p interpolation between the k-points, spin-polarised): 6.8 min on 16 vCPUs (AMD EPYC).", "Our DFT code, r²SCAN+rVV10 single point with independent-particle optics (40 atoms, 32 k-points, 1 k-point for the optics, 134 empty bands, spin-polarised): 3.6 min on 16 vCPUs (AMD EPYC).", "Together these used 21 vCPU-hours."]}}